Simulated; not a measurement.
{"property": "adsorption energy", "adsorbate": "HBr", "adsorbate_name": "hydrogen bromide", "adsorbate_formula": "HBr", "surface": "a free sheet of graphene", "series": ["Adsorption of the hydrides of Ge, As, Se and Br on a free sheet of graphene, changing the element", "Adsorption of the hydrogen halides on a free sheet of graphene, changing the halogen", "Adsorption of HBr on layered materials, changing the material"], "definition": "The energy of the slab with one adsorbate, less those of the relaxed clean slab and the free adsorbate, so that a negative one means binding. It has no zero-point, thermal or spin–orbit term.", "method": "Plane-wave PAW DFT, with a dipole correction and Gaussian smearing of 0.2 eV, extrapolated to none. r²SCAN+rVV10 relaxed the slabs at a cutoff of 570 eV with a shifted 3×3 mesh. rev-vdW-DF2 and RPBE-D3 are self-consistent single points on those structures, at 510 eV. D3 is the dftd3 library's, with zero damping for RPBE. The free adsorbate is in a box, at Γ with 0.01 eV of smearing. The DFT code's cutoffs are the middle of a smooth edge, and its single points have its search for lower electronic states. The slab's runs have no spin.", "slab": "The sheet has the bulk crystal's lattice, and one atom is held so that it can't drift. Its cell has 50 C, and one adsorbate on one side, which is 0.77 per nm².", "search": "The learned potential PET-MAD with D3 and another learned potential proposed poses from 208 starts and 24 further moves. DFT took a few steps in 10 trials, and went on to relax 4. The search was for the whole molecule, and didn't look for its reactions, whose products may lie much lower. Starts were put in contact, so a barrier may lie between the gas and a structure here.", "known_errors": "Against 9 measured energies of hydrocarbons, N₂ and CO on graphite or graphene, r²SCAN+rVV10 passed our check. It missed them by 0.01 eV on average (3% of their mean), and changes between like cases by 0.02 eV (7%). The other methods' errors in the energies were 6% in rev-vdW-DF2 and 6% in RPBE-D3. None of those adsorbates had Br, so this case counts as unchecked. In 76 adsorptions of molecules on silicon and, less often, its oxide and nitride, mostly weak ones, the mean differences from our values corrected to CCSD(T) were 8% (0.05 eV) for r²SCAN+rVV10, 10% for rev-vdW-DF2, 12% for ωB97M-V, 15% for RPBE-D3 and 17% for HSE06-D3. In 70 random cases, two searches that were at least as thorough as this one differed by over 0.05 eV in five (by up to 1.2 eV, or about 50%), and in a sixth only one of them found a minimum with the molecule whole. So a lower structure is missed in a few per cent or more. In 25 cases, 1.3 to 2 times the area moved the energy by 0.02 eV on average (1%), and 0.19 at most. In 27 cases on nine crystalline faces, a slab half as thick again moved it by 0.01 eV on average (1%) and 0.08 at most, but on rutile TiO₂(110) the thickness moved it by up to 0.3 eV (12%).", "adsorption_energy_eV": {"r²SCAN+rVV10": -0.17, "rev-vdW-DF2": -0.17, "RPBE-D3": -0.19}, "agreement": "The 3 functionals agree on the sign. They span 0.02 eV, or 12% of r²SCAN+rVV10's value.", "in_r²SCAN+rVV10": {"geometry": {"about": "A bond here is a distance within 0.4 Å of the sum of two covalent radii, or 0.3 Å with H.", "binding": "No atom of it is within bonding distance of the surface, and it has no ordinary hydrogen bond.", "pair_that_comes_nearest_to_a_bond_ang": {"adsorbate H to surface C": 2.46}, "height_of_its_lowest_Br_over_the_outermost_C_ang": 3.59, "its_most_changed_bonds_free_and_adsorbed_ang": {"Br–H": [[1.418, 1.424]]}, "largest_move_in_the_slab_but_for_H_ang": {"C": 0.04}, "shortest_distance_to_its_periodic_images_ang": 11.7}, "parts_of_the_energy_eV": {"straining_the_slab": 0.0, "straining_the_adsorbate": 0.0, "joining_the_two_in_those_shapes": -0.17}, "rVV10's_term_within_the_whole_eV": -0.1, "bader_charges_e": {"net_on_the_adsorbate's_atoms": -0.01}, "dipole_of_the_free_adsorbate_debye": 0.83, "work_function_clean_and_covered_eV": [4.27, 4.53], "vibrations": {"about": "Harmonic and unscaled. The slab is fixed. Modes against the surface are rough, and those under 100 cm⁻¹ aren't listed.", "free_per_cm": [2640], "adsorbed_per_cm": [2558, 198], "change_of_zero_point_energy_on_adsorption_eV": 0.02}, "structure": {"about": "In Å, from the slab's nearest atom, with z along the outward normal.", "cell_ang": [[12.274, 0.0, 0.0], [-6.137, 10.629, 0.0], [0.0, 0.0, 17.0]], "adsorbate": ["Br 1.21 -0.66 3.60", "H 0.56 -0.31 2.38"], "nearest_atoms_of_the_slab": ["C 0.00 0.00 0.00", "C 1.23 0.71 0.00", "C 0.00 -1.42 0.00", "C 2.46 0.00 0.00", "C 1.23 -2.13 0.00", "C -1.23 0.71 0.01", "C 2.46 -1.42 0.00", "C 1.23 2.13 0.00", "C -1.23 -2.13 0.01", "C -1.23 2.13 0.01", "C -2.45 0.00 0.02"]}}, "orbital_levels_from_the_vacuum_eV": {"about": "An empty level within 1.2 eV of the vacuum is left out.", "r²SCAN+rVV10": {"free_adsorbate": {"highest_filled": -7.74}}}, "runs_below": "They are those on the slab with its adsorbate, and any that ran out of memory. The references' had like inputs, and are left out with their warnings. The first steps were stopped after six on purpose, which the DFT code can call a failure.", "run_times": ["relaxations with a learned potential, and not DFT (52 atoms): 11 s on one shared H100.", "search for poses with the learned potential PET-MAD-S 1.6.0 and D3 (52 atoms): 340 s on 16 vCPUs (Intel Xeon).", "r²SCAN+rVV10 first steps from several poses in the DFT code, 3 runs (52 atoms): 143 to 379 s each on 8 vCPUs (AMD EPYC).", "r²SCAN+rVV10 relaxation, 4 runs (52 atoms): 33 to 221 s each on 8 vCPUs (AMD EPYC).", "r²SCAN+rVV10 forces at displaced structures, for vibrations, in the DFT code (52 atoms): 394 s on 8 vCPUs (AMD EPYC).", "r²SCAN+rVV10 single point, 3 runs (52 atoms): 38 to 122 s each on 8 vCPUs (AMD EPYC).", "rev-vdW-DF2 and RPBE single points (52 atoms): 54 s on 8 vCPUs (Intel Xeon)."]}